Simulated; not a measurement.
{"formula": "Rb2CePmS4", "space_group": "P2/m", "property": "relaxed structure and formation energy", "method": {"name": "r²SCAN+rVV10", "program": "our DFT code", "known_error": "On compounds with a large volume per atom in our tests, it missed measured formation enthalpies by 0.06 eV per atom and volumes by 1.7% on average. Its competing phases and elements may have used any of our builds. Put on one zero, their energies agreed within 0.13 meV per atom in nine of ten, but about one magnetic run in fifty ended in another state."}, "notes": ["A learned potential took the relaxation's first steps, and DFT finished it. No distortion of lower symmetry was looked for, except any that an order of spins or orbitals brings, so the crystal may be unstable against one.", "The hull is built from a list of measured and predicted phases of these elements, in the same method. Most of those were relaxed by a learned potential and then loosely by DFT, which in a few left the potential's cell as it was.", "The density takes Pm's mass number as 145.", "A label such as Rb1 counts that element's sites, in the structure's order.", "The formation energy is relative to bcc Rb, fcc Ce, double hcp Pm and orthorhombic S₈.", "Our list of phases has no other structure of this formula, so none was compared.", "Pm is calculated as trivalent, with its 4f electrons held in the core, so their moment and levels are left out. Its PAW file is pslibrary's, regenerated with an added f projector that was set by agreement with VASP.", "Holding 4f in the core leaves false steps in formation energy from one lanthanide to the next. The energy above the hull mostly cancels these steps. r²SCAN leaves the 4f electron of trivalent Ce at the Fermi level, which can make an insulator a metal. A partly filled 4f shell has several states in r²SCAN, and a calculation can end in one that is up to 0.1 eV per atom above the lowest. A frozen 4f shell overstates the lanthanides' contraction. In our r²SCAN tests against measured cells, insulators' volumes were typically 2% too large with Pr or Nd and 1 to 2% too small with Dy to Tm, against 0.5% too large with Y, La or Lu.", "Promethium has no stable isotope, so this crystal is radioactive.", "Beside the open 4f shell of trivalent Ce, Eu or Yb, the gap in r²SCAN+rVV10 usually opens at the 4f levels, and was 4 to 8 times too narrow in our tests on five oxides.", "r²SCAN+rVV10 can choose the wrong magnetic order, or give one to a crystal that really has none.", "The moment on Ce is the spin alone, without the orbital moment, which opposes the spin and is usually larger."], "caution": "Some of these results are doubtful; see the notes after them.", "structure": {"cell": {"a": 7.276, "b": 4.2, "c": 7.987, "beta": 107.67}, "sites": [["Rb", "1a", 0, 0, 0], ["Rb", "1e", 0.5, 0.5, 0], ["Ce", "1f", 0, 0.5, 0.5], ["Pm", "1g", 0.5, 0, 0.5], ["S", "2m", 0.236, 0, 0.6993], ["S", "2n", 0.2698, 0.5, 0.3012]], "relaxed_in": "r²SCAN+rVV10", "before_relaxation": {"source": "a calculated one from the Alexandria database", "space_group": "P2/m", "cell": {"a": 7.313, "b": 4.225, "c": 8.065, "beta": 107.58}, "sites": [["Rb", "1a", 0, 0, 0], ["Rb", "1e", 0.5, 0.5, 0], ["Ce", "1f", 0, 0.5, 0.5], ["Pm", "1g", 0.5, 0, 0.5], ["S", "2m", 0.2334, 0, 0.6959], ["S", "2n", 0.2696, 0.5, 0.304]]}}, "values": {"formation_energy_eV_per_atom": -2.136, "energy_above_hull_meV_per_atom": 0, "band_gap_eV": 0.69, "gap_is_direct": true, "least_direct_gap_eV": 0.69, "density_g_per_cm3": 4.17, "volume_Å3_per_atom": 29.07, "magnetic_order_without_the_4f_moments_of_Pm": "ferromagnetic", "kind_of_order_is_decided_in_this_method": false, "net_moment_without_the_4f_moments_of_Pm_μB_per_formula_unit": 1.0, "dimensions_of_bonding": 3, "is_polar": false, "nearest_neighbours_Å": {"Pm–S": 2.84, "Ce–S": 2.87, "Rb–S": 3.32}, "neighbours": {"Rb1": "6 S (4 at 3.34 and 2 at 3.35 Å) [RbS₆ octahedron, angles 78 to 102°]", "Rb2": "6 S (2 at 3.32 and 4 at 3.33 Å) [RbS₆ octahedron, angles 78 to 102°]", "Ce": "6 S (4 at 2.87 and 2 at 2.88 Å) [CeS₆ octahedron, angles 85 to 95°]", "Pm": "6 S (2 at 2.84 and 4 at 2.85 Å) [PmS₆ octahedron, angles 85 to 95°]", "S1": "1 Pm at 2.84 Å, 2 Ce at 2.87 Å and 3 Rb (2 at 3.33 and 1 at 3.35 Å)", "S2": "2 Pm at 2.85 Å, 1 Ce at 2.88 Å and 3 Rb (1 at 3.32 and 2 at 3.34 Å)"}, "lowest_mixture_of_other_formulas": [{"formula": "RbCeS2", "space_group": "R-3m", "share_of_atoms": 0.5, "formation_energy_eV_per_atom": -2.128, "structure_is_from": "the Materials Project"}, {"formula": "RbPmS2", "space_group": "R-3m", "share_of_atoms": 0.5, "formation_energy_eV_per_atom": -2.145, "structure_is_by_analogy": true}], "energy_above_that_mixture_meV_per_atom": 0}, "notes_on_the_results": {"notes": ["Another state ties with parallel spins, which are shown by convention.", "Through its 6 S, Ce shares edges with 2 Ce and 4 Pm. Through its 6 S, Pm shares edges with 4 Ce and 2 Pm. That count leaves out Rb.", "The magnetic order is undecided, since the lowest states are too close to rank with confidence.", "The gap depends on the order: in r²SCAN+rVV10 and on the same k-points, another state, with opposed spins and no net moment, has a gap that is 0.06 eV wider.", "The band gap is direct, at the zone-boundary point k = (0.5, 0.5, −0.5). Both edges of the gap belong to the majority spin. Here k is in the reciprocal axes of the conventional cell."]}, "run_times": {"relaxation_and_ground_state": ["The learned potential PET-OMat, first guess at the structure, which DFT may not use (8 atoms): 6 s on 4 vCPUs (Intel Xeon).", "Our DFT code, r²SCAN+rVV10 single point, 2 runs (8 atoms): 16 s (80 k-points, light settings) and 36 s (48 k-points, spin-polarised) on 4 vCPUs (Intel Xeon).", "Our DFT code, r²SCAN+rVV10 single point, 11 runs (spin-polarised): from 16 s (8 atoms, 168 k-points) to 64 s (16 atoms, 84 k-points) on 16 vCPUs (Intel Xeon), summing to 5.1 min.", "Our DFT code, r²SCAN+rVV10 relaxation (8 atoms, 80 k-points, spin-polarised, 4 steps): 8 s on 16 vCPUs (AMD EPYC).", "Our DFT code, r²SCAN+rVV10 single point, 3 runs (8 atoms, spin-polarised, light settings): from 67 s to 1.8 min (both of those: 96 k-points) on 4 vCPUs (Intel Xeon), summing to 4.6 min.", "Our DFT code, r²SCAN+rVV10 single point with band energies, 2 runs (8 atoms, 168 k-points, spin-polarised): 24 s (bands at 168 k-points) and 25 s (bands at 35 k-points) on 16 vCPUs (Intel Xeon).", "Together these used 2.0 vCPU-hours."]}}